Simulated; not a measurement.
{"formula": "MoC", "space_group": "P6_3/mmc", "property": "relaxed structure and ground state", "method": {"name": "BEEF-vdW", "program": "VASP 6.6.1", "in_general": "The crystal is relaxed with density functional theory in VASP, a plane-wave PAW code, using BEEF-vdW, a nonlocal van der Waals functional that was trained on molecules, solids and surfaces, with spin. DFT starts from a learned potential's guess (PET-MAD or PET-OMat) where that lies near the starting structure, and from the starting structure too where the guess goes far. A few collinear magnetic orders are tried wherever a moment survives, and the relaxation keeps the starting symmetry unless such an order lowers it. All this is at 0 K, for perfectly ordered crystals, without zero-point energy, spin–orbit coupling or a Hubbard U. VASP gives the energies, forces and stresses, and our own optimiser moves the atoms and the cell, with the stress corrected for the finite cutoff."}, "values": {"volume_Å3_per_atom": 10.54, "density_g_per_cm3": 8.51, "formation_energy_eV_per_atom": 0.112, "band_gap_eV": 0.0, "magnetic_order": "none"}, "structure": {"cell": {"a": 3.016, "c": 10.699}, "sites": [["Mo", "4f", "1/3", "2/3", 0.6199], ["C", "2a", 0, 0, 0], ["C", "2c", "1/3", "2/3", 0.25]], "relaxed_in": "BEEF-vdW", "starting_structure": "a calculated one from the Materials Project", "before_relaxation": {"space_group": "P6_3/mmc", "cell": {"a": 2.993, "c": 10.93}, "sites": [["Mo", "4f", "1/3", "2/3", 0.6212], ["C", "2a", 0, 0, 0], ["C", "2c", "1/3", "2/3", 0.25]]}}, "notes_on_the_results": {"notes": ["Relaxed MoC: space group P6_3/mmc, 8 atoms in the primitive cell, 10.54 Å³ per atom, 8.51 g/cm³", "Neighbours: Mo has 6 C (3 at 2.16 and 3 at 2.23 Å) and 10 Mo (1 at 2.78, 6 at 3.02 and 3 at 3.10 Å) [MoC₆ octahedron, angles 85 to 93°]. C1 has 6 Mo at 2.16 Å. C2 has 6 Mo at 2.23 Å.", "DFT ends in this structure both from the starting structure and from a learned potential's guess.", "Formation energy: 0.112 eV per atom, from bcc Mo (space group Im-3m) and graphite (space group P6_3/mmc).", "Magnetism: no moments. No lower state came from starting with parallel spins.", "Band gap (BEEF-vdW): none, so it is a metal. The density of states at the Fermi level, averaged over about 0.1 eV, is 0.72 per eV per atom."]}, "run_times": {"this_calculation": ["The learned potential PET-MAD, first guess at the structure, which DFT may not use (8 atoms): 12 s on 4 vCPUs (AMD EPYC).", "VASP, BEEF-vdW single point, 5 runs (8 atoms): from 29 s (72 k-points, spin-polarised, light settings) to 67 s (363 k-points, spin-polarised, light settings) on 16 vCPUs, summing to 3.9 min.", "The learned potential PET-OMat, finite-difference Hessian to precondition DFT's relaxation, 3 runs (8 atoms): 9 to 11 s each on 4 vCPUs (AMD EPYC), summing to 29 s.", "VASP, BEEF-vdW relaxation, 3 runs (8 atoms): from 91 s (98 k-points, 3 steps) to 3.5 min (676 k-points, 5 steps) on 16 vCPUs, summing to 7.5 min.", "VASP, BEEF-vdW single point with band energies (8 atoms, 676 k-points, bands at 123 k-points): 95 s on 16 vCPUs (AMD EPYC).", "Together these used 3.5 vCPU-hours."]}}